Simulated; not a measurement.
{"formula": "SrBi2O4", "space_group": "C2/m", "property": "point defect", "of": {"defect": "interstitial O"}, "method": {"name": "r²SCAN+rVV10 supercell at one k-point, searched from several starting structures in PBEsol, relaxed in VASP, given its energies by single points in our DFT code, corrected for its size, and set against HSE06's band edges, with VASP's changes of energy in a larger supercell of 140 atoms", "program": "VASP 6.6.1 for the supercells' structures, with our DFT code for their energies, our DFT code for the band edges and the permittivity, and pydefect 0.10.1 for the correction", "known_error": "This sort of defect wasn't checked systematically, but donors' levels deeper than 0.1 eV were 0.4 eV from measured ones on average, and anion vacancies' 0.6 eV; formation energies were 0.5 eV off for Schottky and Frenkel pairs, nearly all in halides, and a like calculation of neutral oxygen vacancies was 0.8 eV off; those tests had no larger supercell. All those tests but the oxygen vacancies' had VASP's energies for the supercells, and not our DFT code's. The cells weren't relaxed again in our DFT code, which would usually change the energies only slightly. A capture's relaxation and emission peak are more sensitive to that."}, "notes": ["Charges from +2 to −2 were calculated, in a supercell of 56 atoms whose images lie 10.5 Å apart. There, at one mean-value k-point, away from Γ, VASP relaxed 38 defect structures with PBEsol, and then, with r²SCAN+rVV10, the best at each charge that the defect held. A relaxation stops, often at its first step in the second functional, once it is predicted to gain under 4 meV more in the first or 8 meV in the second, and that gain is counted. One that runs out of steps may have up to 50 meV left. The size correction (after Kumagai and Oba) uses a static permittivity of 9 to 26 by axis.", "The remaining notes are on the crystal's structure and ground state.", "Without spin–orbit coupling, a wide gap in r²SCAN+rVV10 of an oxide of Bi is typically within about 10% of the measured edge of absorption.", "With spin–orbit coupling a gap in r²SCAN+rVV10 is usually too narrow, so it needn't be nearer the real one than the gap without."], "caution": "Some of these results are doubtful; see the notes after them.", "structure": {"cell": {"a": 19.22, "b": 4.328, "c": 5.991, "beta": 93.55}, "sites": [["Sr", "4i", 0.2349, 0, 0.2605], ["Bi", "4i", 0.101, 0, 0.8121], ["Bi", "4i", 0.4248, 0, 0.7258], ["O", "4i", 0.0914, 0, 0.1713], ["O", "4i", 0.2056, 0, 0.8501], ["O", "4i", 0.3267, 0, 0.5764], ["O", "4i", 0.4057, 0, 0.0739]], "relaxed_in": "r²SCAN+rVV10", "starting_structure": "a calculated one from the Materials Project"}, "values": {"host_band_gap_eV": 3.73, "stable_charges": [2, 0, -1, -2], "transition_levels": [{"charges": "+2/0", "above_valence_band_eV": 0.79, "below_conduction_band_eV": 2.94}, {"charges": "0/-1", "above_valence_band_eV": 2.07, "below_conduction_band_eV": 1.66}, {"charges": "-1/-2", "above_valence_band_eV": 2.25, "below_conduction_band_eV": 1.48}], "formation_energy_with_fermi_level_at_valence_band_top_eV": {"+2": -0.34, "+1": 0.64, "0": 1.24, "-1": 3.31, "-2": 5.56}, "formation_energy_with_fermi_level_in_mid_gap_eV": 1.24, "growth_for_these_energies": {"favours_the_defect": "most", "chemical_potentials_from_elements_at_0_K_eV": {"O": -1.1}, "in_equilibrium_with": ["O₂ gas at 1000 K and 1 bar"]}, "opposite_growth": {"chemical_potentials_from_elements_at_0_K_eV": {"O": -2.36}, "in_equilibrium_with": ["elemental Bi", "solid Sr₂Bi₂O₅ from the Materials Project"], "adds_to_formation_energy_eV": 1.26}, "unpaired_electrons": {"+2": 0, "0": 0, "-1": 1, "-2": 0}, "capture_of_a_carrier": {"charge_before": -1, "captures": "hole", "zero_phonon_line_eV": 2.07, "relaxation_energy_eV": 0.89, "mean_phonon_energy_meV": 49, "huang_rhys_factor": 18.1, "classical_barrier_to_nonradiative_capture_eV": 0.39, "emission_peak_if_radiative_eV": 1.18, "emission_width_at_300_K_eV": 0.57}}, "ground_state": {"method": "r²SCAN+rVV10", "program": "our DFT code", "energy_above_hull_meV_per_atom": 0, "magnetic_order": "none"}, "notes_on_the_results": {"notes": ["Aligned by the mean electrostatic potential, HSE06's valence-band top lies 0.52 eV below r²SCAN+rVV10's, and its conduction-band bottom 0.18 eV above r²SCAN+rVV10's, whose gap is 3.03 eV with the supercell's settings. These values leave out spin–orbit coupling, which narrows the ground state's gap by 0.17 eV. Unless it is said below, a deep level stays put while those edges move, so its depth changes by that edge's shift.", "The formation energies and levels are from single points in our DFT code with r²SCAN+rVV10, at the same k-point, on the structures that VASP relaxed: the perfect cell's and the defect's at charges of +2, +1, 0, −1 and −2, and also as the trapped hole distorts it. The elements' energies are our DFT code's too, as the chemical potentials are. The structures, the spins, the orbitals that decide which states count, the changes in the larger supercell and the relaxation that follows a capture are VASP's. So are r²SCAN's own gap and band edges above, and the energy by which the perfect crystal traps a carrier, which therefore compares only roughly with the energies here.", "With r²SCAN+rVV10, VASP also relaxed the states that are stable or nearly so in a larger supercell, of 140 atoms whose images lie 14.5 Å apart, and corrected them likewise. That changed their energies by −0.11 eV at +2, +0.06 eV at +1, +0.09 eV at 0, +0.01 eV at −1, +0.05 eV at −1 with the hole trapped and −0.06 eV at −2. The results include those changes, while the structures, the relaxation that follows a capture and any other state's energy are the first cell's. Counting from the valence-band top, the first cell alone gave (+2/0) at 0.69 eV; (0/−1) at 2.14 eV; (−1/−2) at 2.33 eV.", "The level (+2/0) takes more than one electron at once (negative U), and there the charge +1 lies 0.20 eV higher.", "At a charge of −2, it has 4 Bi at 2.36 to 2.68 Å. At a charge of −1, with one unpaired electron and 57% of the atoms' spin on two O, it has 3 Bi at 2.19 to 2.63 Å. At a charge of 0, it has 1 Bi at 2.01 Å. At a charge of +2, it has 2 Bi at 2.13 Å, and 2 O atoms have moved 0.7 Å off their sites.", "From its element at 0 K, whatever else that would form, it costs 1.10 eV less.", "At a charge of −1 the defect can capture a hole from the valence-band top, which frees 2.07 eV. The atoms then move, by 2.8 amu^½ Å in mass-weighted distance, and give 0.89 eV to phonons, so the emission peaks at 1.18 eV. Of that relaxation, 0.25 eV is the correction for the cell's size, mostly for the ions' polarisation beyond it. The motion and its forces are only those within the cell. By the forces that set off that motion, the phonons' mean energy is 49 meV, and so the Huang–Rhys factor is 18. That makes the band 0.49 eV wide at half its height in the cold, and 0.57 eV at 300 K. The two states' parabolas cross 0.39 eV up, which is the classical barrier to capture without light. Any error in HSE06's gap passes into these energies. Stiff modes rule the phonons' mean energy, so the Huang–Rhys factor is a lower bound. The hole is taken from its band's edge, though by this method it first traps itself in this crystal, by 0.41 eV, which would lower the zero-phonon line by as much. In our tests in GaN, this method's emission peaks were 0.15 to 0.9 eV too low.", "At a charge of +2 at least one starting structure didn't settle, or rearranged the whole cell, and is left out.", "O₂ is taken as no richer than at 1000 K and 1 bar, and all else is at 0 K. With the Fermi level less than 0.17 eV above the valence-band top, or less than 0.95 eV below the conduction-band bottom, its energy is below zero, so it would form until it had pushed the Fermi level back.", "The charge −1 is stable by only 0.09 eV, which is within this method's error, so it may not be stable at all. Each charge's spin was chosen at a k-point that splits degenerate levels, and in PBEsol unless another came close there, so a higher one may be the true one. Only its likeliest places were calculated, so a lower one may have been missed. Only the nearest neighbours are listed, so longer bonds may be left out. In such a compound of Bi, HSE06's gap may be too wide as well as too narrow, and the levels' depths err with it. The edges' error also passes into the formation energies of charged states, and of those with a shallow or localised carrier."]}, "run_times": {"this_property": ["Our DFT code, r²SCAN single point, 2 runs (14 atoms): 7 s (36 k-points) and 18 s (160 k-points) on 4 vCPUs (AMD EPYC).", "Our DFT code, r²SCAN single point with band energies (14 atoms, 36 k-points, bands at 94 k-points): 7 s on 16 vCPUs (AMD EPYC).", "Our DFT code, r²SCAN single point with band energies, 3 runs (14 atoms): from 8 s (100 k-points, bands at 4 k-points) to 13 s (36 k-points, bands at 32 k-points) on 4 vCPUs (AMD EPYC), summing to 32 s.", "Our DFT code, HSE06 single point with band energies (14 atoms, 25 k-points, bands at 9 k-points): 52 s on 16 vCPUs (AMD EPYC).", "Our DFT code, r²SCAN DFPT Γ-point phonons, permittivity and Born charges with their ground state (14 atoms, 36 k-points, further k-points of its own for the field's response): 56 s on 4 vCPUs (AMD EPYC 9R45).", "pydefect, finite-size charge corrections, 44 runs: 2 to 3 s each on 4 vCPUs, summing to 1.7 min.", "Our DFT code, r²SCAN+rVV10 single point, 7 runs (1 k-point): from 23 s (57 atoms) to 42 s (57 atoms, spin-polarised, charged cell) on 4 vCPUs (Intel Xeon), summing to 3.5 min.", "Our DFT code, r²SCAN+rVV10 single point with band energies, 2 runs (14 atoms, 100 k-points): 16 s (bands at 4 k-points) and 18 s (bands at 14 k-points) on 4 vCPUs (Intel Xeon).", "Its runs, timed or not, include those on the perfect crystal, and any on an element, but not those behind its hull of competing phases."]}}